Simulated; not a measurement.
{"formula": "LaPd4Ag2", "space_group": "I4/mmm", "property": "electric field gradients and quadrupole couplings", "method": {"name": "r²SCAN", "program": "our DFT code", "known_error": "In our tests on 74 crystals, 83 quadrupole couplings of various elements lay typically 10% from the measured ones, and within 25% four times in five, though small ones can be far off."}, "notes": ["The gradients are for atoms at rest. Vzz is the tensor's principal value of largest size. A coupling is the size of eQVzz/h, for the isotope's tabulated quadrupole moment Q (Stone, IAEA, INDC(NDS)-0833, 2021).", "The gradient at Pd is what is left of large parts that cancel. In our repeats of gradients over 0.3 × 10²¹ V/m² that passed our other checks, our DFT code's and VASP's sizes differed by over a quarter at 3 of 36 sites of Pd and 12 of 55 of Pt."], "caution": "Some of these results are doubtful; see the notes after them.", "values": {"sites": {"La": {"Vzz_1e21_V_per_m2": -2.88, "asymmetry": 0.0, "Vzz_axis": "along c", "isotope": "139La", "quadrupole_coupling_size_MHz": 14.4, "highest_NQR_line_MHz": 3.08}, "Pd": {"Vzz_1e21_V_per_m2": 9.44, "asymmetry": 0.32, "isotope": "105Pd", "quadrupole_coupling_size_MHz": 151, "highest_NQR_line_MHz": 44.3}, "Ag": {"Vzz_1e21_V_per_m2": -1.52, "asymmetry": 0.0}}}, "structure": {"cell": {"a": 6.848, "c": 5.444}, "sites": [["La", "2a", 0, 0, 0], ["Pd", "8h", 0.3002, 0.3002, 0], ["Ag", "4d", 0, 0.5, 0.25]], "relaxed_in": "r²SCAN", "starting_structure": "a calculated one from the Alexandria database"}, "ground_state": {"method": "r²SCAN", "program": "our DFT code", "energy_above_hull_meV_per_atom": 43, "magnetic_order": "none"}, "notes_on_the_results": {"notes": ["At Pd and Ag, a coarser mesh of k-points may change the gradient by up to a quarter, or by 0.04 × 10²¹ V/m² where it is small."]}, "run_times": {"this_property": ["Our DFT code, r²SCAN single point with electric field gradients (7 atoms, 15×15×15 k-mesh): 14 s on 16 vCPUs (AMD EPYC).", "Our DFT code, r²SCAN single point with electric field gradients (7 atoms, 1,536 k-points): 28 s on 4 vCPUs (AMD EPYC).", "Together these used 5.6 vCPU-minutes."]}}